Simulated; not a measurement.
{"formula": "MgAuGa", "space_group": "Pnma", "property": "optical response and colour of a metal", "method": {"name": "r²SCAN", "program": "dft", "known_error": "In our tests on 21 metals, its reflectance near 633 nm missed the measured one by 4 percentage points in the median, but by 19 to 28 in copper, TiN and AuAl₂, and in an earlier test by 38 in VN."}, "notes": ["The spectrum is that of independent particles, without local fields or spin–orbit coupling. The free electrons' damping isn't calculated, but taken as 0.1 eV. The transitions between bands are smeared by 0.1 eV, and their lifetimes, which would smooth peaks and dips, are left out.", "A reflectance is a flat surface's at normal incidence, and the colour is that of its mirror reflection in daylight. They and ε are means over polarisations. The film is free-standing and has that mean ε, and the sunlight is AM1.5G. The sphere is far smaller than the wavelength, and a value for a range is a mean over photon energy. The dip is the lowest clear local minimum from 390 to 750 nm, and its place is only rough.", "r²SCAN puts the filled d bands of Au too high, so any transitions from them begin too low, in a true metal by some tenths of an eV.", "The lowest plasmon is taken as the first energy at which ε₁ rises through zero with an ε₂ under 2, or under 5 if that zero is sharp. The strongest peak of energy loss can lie far higher. Over 8 eV ε₁ often grazes zero, so the plasmon can be many eV wide, and another zero could have counted. Its energy hasn't been tested against measurement."], "structure": {"cell": {"a": 6.514, "b": 4.099, "c": 8.102}, "sites": [["Mg", "4c", 0.0388, 0.25, 0.1669], ["Au", "4c", 0.2662, 0.25, 0.854], ["Ga", "4c", 0.158, 0.25, 0.5475]], "relaxed_in": "r²SCAN", "starting_structure": "a calculated one from the Open Quantum Materials Database"}, "values": {"unscreened_plasma_energy_of_free_electrons_eV": 5.84, "least_unscreened_plasma_energy_over_polarisations_eV": 5.6, "polarisation_of_plasmon_and_onset": "none, as they are those of the mean ε", "lowest_plasmon_eV": 12.38, "interband_onset_eV": null, "reflectance_percent": {"450 nm": 62, "550 nm": 55, "633 nm": 63, "650 nm": 66}, "permittivity_at_633_nm": {"ε1": -8.4, "ε2": 13}, "dip_in_reflectance": {"wavelength_nm": 570, "reflectance_percent": 53}, "interband_ε2": {"0.5 eV": 84, "0.75 eV": 74, "1 eV": 40, "1.25 eV": 36, "1.5 eV": 24, "2 eV": 13, "3 eV": 14, "5 eV": 3.3}, "plasmonic_quality_−ε1/ε2_at_633_nm": 0.63, "colour_CIELAB": {"L*": 80, "a*": 2, "b*": -4, "C*": 5}, "sunlight_absorbed_by_an_opaque_piece_percent": 29, "daylight_through_a_10_nm_film_percent": 24, "width_of_hyperbolic_range_eV": 0.0, "absorption_of_a_small_sphere_in_water_um2_per_um3": {"400 to 700 nm": 15, "700 to 1350 nm": 3.3}, "mean_interband_ε2_from_800_to_2500_nm": 50}, "ground_state": {"method": "r²SCAN", "program": "dft", "energy_above_hull_meV_per_atom": 0, "magnetic_order": "none"}, "notes_on_the_results": {"notes": ["The free electrons' plasma energy is 5.84 eV (5.6 along a, 6.1 along b and 5.8 along c). With the transitions between bands, the lowest plasmon lies at 12.38 eV, where the mean ε₁ rises through zero and ε₂, with the free electrons' part, is 1.3.", "Up to 8 eV, the mean ε₂ of the transitions between bands has a local peak of 22 at 2.4 eV. It is already over 1 at 0.3 eV, the lowest energy that is looked at, so no onset is given. A clear window, in which it stays under 1 just above the plasmon, is looked for only where the plasmon lies under 5 eV.", "At 633 nm, by axis, ε is −11 + 13i along a, −9.5 + 13i along b and −5.1 + 13i along c. Depending on the polarisation, it reflects 67% along a, 65% along b and 56% along c, a contrast of 11 points.", "Between 0.5 and 5 eV, a small sphere of it in water absorbs with its most prominent peak at 2.08 eV, where its cross-section for each volume is 15 μm² per μm³ and ε is −5.7 + 13i for the polarisation that absorbs most. By 5 eV that cross-section has risen further, to 155. The sphere's plasmon needs ε₁ near −3.5 and a small ε₂.", "From 2.12 eV to 2.28 eV, ε₁ is negative for one polarisation and positive for another. But to count as hyperbolic it has to be larger in size than ε₂ in both, and no such range is 0.05 eV wide. Within that stretch it comes nearest at 2.20 eV, where ε is −1.1 + 17i along a, −4.4 + 15i along b and 1.5 + 20i along c."]}, "run_times": {"this_property": ["r²SCAN single point with independent-particle optics (12 atoms, 280 k-points, 140-point k-mesh for the optics, 151 bands, k·p interpolation between the k-points): 1.7 min on 4 vCPUs (AMD EPYC)."]}}